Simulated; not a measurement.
{"material": "amorphous In₅₈Sn₃₃Ga₉ oxide", "nominal_atomic_percent": {"Ga": 3.38, "In": 21.76, "O": 62.48, "Sn": 12.38}, "how_its_cells_were_made": "The learned potential PET-MAD-S 1.6 cooled 6 melts of about 100 atoms (starting temperature 3600 to 4300 K) at 79 to 94 K/ps, with its pressure corrected to DFT's, to 45% of their starting temperature, and then to 300 K in a few ps. VASP, in r²SCAN+rVV10 without spin, then relaxed each glass's atoms and volume at 0 K. Springs kept the hot anions from pairing. So fast a quench leaves more disorder than a real glass has, and the composition may really crystallise or unmix.", "cell": "Number 3 of 6. One cell's values scatter about the glass's.", "atoms_in_the_cell": {"Ga": 3, "In": 21, "O": 62, "Sn": 13}, "structure": {"method": "A learned potential's quench, last relaxed in r²SCAN+rVV10 by our DFT code.", "cubic_cell_side_angstrom": 10.895, "positions_angstrom": {"Ga": [[1.88, 8.64, 4.92], [4.6, 4.67, 1.53], [3.31, 3.27, 10.14]], "In": [[3.61, 0.72, 1.31], [3.05, 9.19, 8.22], [8.56, 7.81, 4.79], [7.99, 10.22, 2.81], [3.37, 3.61, 7.03], [6.78, 4.43, 9.42], [6.8, 1.62, 0.65], [1.73, 5.75, 1.19], [10.44, 5.44, 3.87], [0.75, 0.66, 10.49], [0.99, 6.78, 7.13], [6.63, 5.24, 3.92], [7.04, 10.42, 5.79], [10.66, 10.34, 6.63], [5.07, 8.63, 3.25], [1.61, 2.73, 2.68], [3.39, 0.38, 5.4], [10.05, 5.92, 9.67], [4.99, 6.91, 6.32], [2.54, 8.71, 0.52], [3.95, 6.12, 9.34]], "O": [[7.39, 6.04, 5.69], [1.49, 0.84, 6.33], [10.73, 5.14, 7.78], [8.47, 4.64, 10.81], [2.88, 3.81, 1.1], [9.3, 7.36, 0.23], [1.36, 8.92, 6.74], [4.05, 5.14, 5.85], [6.41, 5.07, 1.86], [4.33, 9.54, 1.45], [4.34, 2.23, 5.78], [7.09, 0.72, 7.51], [6.99, 3.16, 4.13], [5.22, 2.01, 1.83], [4.86, 8.35, 9.55], [9.95, 10.66, 8.73], [7.58, 9.11, 9.61], [9.63, 3.87, 5.26], [8.46, 6.3, 3.14], [4.52, 2.71, 8.58], [9.71, 4.03, 2.56], [10.13, 6.6, 5.58], [1.86, 6.81, 4.97], [0.71, 9.83, 4.26], [10.84, 7.76, 8.91], [5.05, 6.79, 4.22], [6.63, 6.47, 10.33], [1.91, 9.85, 9.77], [6.52, 8.04, 1.63], [5.49, 0.3, 4.41], [8.42, 6.45, 8.26], [7.21, 10.55, 1.02], [4.89, 4.4, 10.55], [1.67, 3.88, 5.85], [0.23, 4.82, 0.16], [5.25, 0.22, 10.33], [9.41, 8.8, 2.99], [4.49, 4.11, 3.41], [6.19, 8.49, 6.94], [3.6, 6.24, 2.15], [3.15, 1.47, 3.36], [1.21, 7.78, 1.94], [3.15, 7.19, 7.6], [5.64, 5.84, 8.08], [3.59, 9.25, 4.7], [10.05, 2.2, 9.8], [8.1, 3.68, 7.84], [2.74, 1.54, 10.46], [7.04, 2.2, 9.62], [9.78, 1.49, 6.72], [8.89, 9.38, 6.15], [10.28, 10.11, 0.56], [4.19, 10.7, 7.38], [2.49, 6.89, 10.51], [8.34, 0.69, 4.29], [8.54, 2.0, 1.67], [6.91, 9.01, 4.19], [1.45, 4.82, 3.2], [1.79, 10.51, 1.51], [2.66, 4.46, 8.86], [0.02, 1.98, 3.95], [0.43, 2.05, 1.17]], "Sn": [[7.74, 6.43, 1.14], [5.15, 2.24, 3.91], [0.36, 2.48, 5.85], [9.85, 3.3, 0.65], [8.89, 2.5, 3.67], [3.22, 5.59, 4.08], [9.63, 9.01, 9.9], [8.7, 1.74, 8.39], [5.96, 9.27, 0.11], [8.94, 5.18, 6.75], [5.37, 0.98, 8.5], [0.25, 9.48, 2.35], [6.78, 7.54, 8.6]]}}, "density": {"method": "The volume that VASP's r²SCAN+rVV10 gave after the learned potential's quench.", "known_error": "It was 4% from the measured density (root mean square) in 45 oxide glasses and dense films.", "g_per_cm3": 6.62}, "thermal_conductivity": {"method": "Calculated by the harmonic theory of Allen and Feldman, in r²SCAN+rVV10 without spin, by our plane-wave PAW DFT code. That relaxed the cell's atoms again at its volume, to 0.003 eV/Å, and found its force constants by perturbation theory, at 500 eV and Γ. They were interpolated to 4×4×4 wavevectors, with the long-ranged forces of the Born charges. A mode's diffusivity sums its couplings to the others by the heat flux, and we gave that sum's delta function a Gaussian's standard deviation of 1 meV, which is four spacings of the lower half of the modes. The modes have Bose–Einstein statistics, and the structure is frozen at every temperature. Anharmonicity, the long free paths of sound waves, any electrons' heat and a film's interfaces are left out.", "known_error": "It usually reads low, and it failed its check on films. For about 55 bulk oxide glasses at room temperature, it gave a median 0.8 of the measured value, and 0.65 to 1.1 for eight in ten. About a quarter of those were measured as diffusivities, which we multiplied by our own heat capacities. For 19 oxide and nitride films the median was 0.8 too, but that range was 0.5 to 1.6, and it predicted the changes between one laboratory's films no better than assuming none. In–Zn and In–Ga–Zn oxides read 0.45 to 0.75, and no oxide of Hf or Zr could be checked. Other temperatures are nearly unchecked, and the cold values can be much lower still, as Si₃N₄'s was at 100 K.", "at_300_k_w_per_m_k": 0.736, "along_x_y_and_z_at_300_k_w_per_m_k": [0.712, 0.716, 0.779], "by_temperature_w_per_m_k": {"100 K": 0.406, "150 K": 0.535, "200 K": 0.627, "250 K": 0.691, "300 K": 0.736, "400 K": 0.791, "500 K": 0.82, "600 K": 0.838}}, "dielectric_response": {"method": "Perturbation theory in r²SCAN+rVV10 by our DFT code, on a shifted 2×2×2 mesh, with the ions' part from the harmonic modes at Γ. One soft mode can dominate that part in a cell.", "known_error": "These weren't themselves checked against measurements. In 356 oxide cells both constants were a median 2% above those of a method in VASP, whose static constant erred by about 25% against measured oxides. That one was 1.6 to 1.8 times too high for five of nine films with much La or Zr, and only 0.4 to 0.6 of the four highest measured constants, those of Nb₂O₅, SrTa₂O₆, LaLuO₃ and a bismuth borate.", "electronic_dielectric_constant": 4.35, "static_dielectric_constant": 15.8, "mean_born_charges_e": {"Ga": 2.9, "In": 3.32, "O": -2.11, "Sn": 4.02}}, "run_times": ["r²SCAN+rVV10 relaxation, perturbation theory with a field and Allen–Feldman sums in our DFT code (99 atoms): 625 s on 16 vCPUs (AMD EPYC)."]}